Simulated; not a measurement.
{"formula": "Nb2FeAl3", "space_group": "P6_3/mmc", "property": "altermagnetism and spin splitting", "method": {"name": "r²SCAN", "program": "dft", "known_error": "Its classing of a given order agreed with a second analysis for all 137 antiferromagnets in our tests, and r²SCAN overstated the largest splitting by 40% in the one metal that we set against photoemission (Yang et al., arXiv:2405.12575)."}, "notes": ["In the calculated order, spins are opposed in all of the Fe–Fe pairs at 4.03 Å and in none at 5.10 Å. The real crystal's pattern can be another.", "The remaining notes are on the crystal's structure and ground state.", "r²SCAN can give a metal moments that are too large, or that the real one lacks, and can choose the wrong order."], "structure": {"cell": {"a": 5.098, "c": 8.051}, "sites": [["Nb", "4f", "1/3", "2/3", 0.0665], ["Fe", "2a", 0, 0, 0], ["Al", "6h", 0.8325, 0.665, 0.25]], "relaxed_in": "r²SCAN", "starting_structure": "a calculated one from the Alexandria database"}, "values": {"is_altermagnet": true, "largest_spin_moment_within_a_sphere_μB": 2.32, "wave_type": "g", "mean_splitting_in_the_top_1_eV_of_filled_states_eV": 0.042, "mean_splitting_in_the_bottom_1_eV_of_empty_states_eV": 0.05, "largest_splitting_in_those_filled_states_eV": 0.411, "largest_spin_polarisation_of_a_current_percent": 0, "is_clearly_below_other_sorts_of_order": null, "best_other_order_less_best_altermagnet_meV_per_magnetic_atom": 45}, "ground_state": {"method": "r²SCAN", "program": "dft", "energy_above_hull_meV_per_atom": 0, "magnetic_order": "antiferromagnetic"}, "notes_on_the_results": {"notes": ["It is an altermagnet, of g-wave type. No translation or inversion takes one spin's atoms to the other's, but a sixfold screw rotation does. So the two spins' bands are split, with a sign that changes across four surfaces through Γ. Of the orders that were searched, the best that isn't an altermagnet lies 45 meV per Fe higher. That compares the best order of each sort on the structure and k-points of the search's rougher runs, and so leaves out what each gains by relaxing. An order that alternates from cell to cell is no altermagnet. For each of the 3 distinct ways to double the cell, the one that is most like this order was also run, with no atom moved from this order's own relaxed structure. The lowest of those, which alternates across the (100) planes, lies 50 meV per Fe higher. The energy that is given for the best other order counts the lowest of the doubled cells too.", "The splittings leave out spin–orbit coupling, and are between each band and the same band of the other spin at its k-point. A mean splitting is over a mesh of 1,009 k-points that is skewed to keep off the planes where symmetry allows no splitting. The largest splitting found in the top 1 eV of the filled states is 0.41 eV, between −0.44 and −0.03 eV from the Fermi level, at a point near k = (0.31, 0.01, 0.23). Bands are paired in order of energy, which understates a splitting where they cross. By its symmetry, a current is unpolarised in every direction. Here k is in the reciprocal axes of the conventional cell."]}, "run_times": {"this_property": ["r²SCAN single point with band energies (12 atoms, 600 k-points, bands at 504 k-points, spin-polarised): 25 s on 16 vCPUs (AMD EPYC).", "r²SCAN single point, 4 runs (spin-polarised): from 12 s (12 atoms, 8×8×8 k-mesh) to 30 s (24 atoms, 256 k-points) on 16 vCPUs (AMD EPYC), summing to 87 s.", "Together these used 30 vCPU-minutes."]}}